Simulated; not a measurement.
{"material": "ZrS₃ on HfNBr", "family": "stacked monolayers of unlike semiconductors", "design": {"first": "HfNBr", "second": "ZrS3"}, "what": "The band offsets of one monolayer on another. The barrier for an electron is the second sheet's conduction edge less the first's, and for a hole the first's valence edge less the second's. Where a sheet's two faces are of different elements, the one named last faces the other sheet. A polar sheet's free structure may be given either way up. No sheet's stability was tested. Structures are Cartesian, in Å.", "method": "Each free sheet is relaxed in r²SCAN+rVV10 within its structure type, after a rough relaxation in PBEsol. Its band edges against the vacuum are HSE06's, with r²SCAN's shift by spin–orbit coupling. A slightly strained common cell, relaxed in r²SCAN+rVV10, adds the dipole that joining makes. It stands for a twisted or incommensurate stack, on which the spacing and binding depend. The sheets' mixing of states and screening of each other are left out, as are excitons, and an alloy is one ordered cell. All is in VASP, without spin polarisation.", "check_against_measurements": {"summary": "No barrier for electrons was scored against a measurement in this family. Five between dichalcogenides of Mo, W or Pt were missed by 0.07 eV on average (Baranowski 2017, Li 2021, Catanzaro 2023, Zhao 2024, Zhang 2025). The one that was found for another sheet, from MoS₂ into BN, is converted from two measurements for holes that disagree (Xing 2020, Huberich 2026), and the calculation is 1.3 eV under their mean. The barrier for holes failed its check, mostly through doubtful measurements that it missed by up to 2.8 eV, as from WSe₂ into SnS₂ (Zribi 2019). It was 0.4 to 0.5 eV too small into BN from three dichalcogenides (Ulstrup 2019, Sushko 2020, Magorrian 2022), and 0.4 too large from MoSe₂ into PbI₂ (Xiao 2020). From WS₂ into GaS it is 0.97 eV, against 0.58 for stoichiometric GaS and 0.92 for a sulphur-poor film (Lu 2021). The least change below is a guess from those misses. No binding energy was checked.", "properties": {"barrier for electrons": {"bar": "unchecked", "least_change_taken_as_resolved": "0.6 eV"}}, "failed": {"barrier for holes": "an error in a change of 1.12 eV, against a bar of 0.35 and 1.07 for predicting no change, mostly through three doubtful measurements among nine"}}, "caution": "Some of these results are doubtful; see the notes after them.", "first": {"name": "HfNBr", "formula": "HfNBr", "structure_type": "like β-ZrNCl", "edges_against_the_facing_vacuum_eV": {"r2SCAN": {"valence": -6.532, "conduction": -4.19}, "HSE06": {"valence": -6.974, "conduction": -3.95}, "HSE06_with_spin_orbit_shift": {"valence": -6.949, "conduction": -3.977}}, "edges_in_this_cell's_zone": ["0.17 Å⁻¹ from Γ", "K"], "gap_eV": 2.972, "least_direct_gap_eV": 3.448, "vacuum_rise_from_far_to_facing_side_eV": 0.0, "before_relaxing": {"symbols": ["Br", "Hf", "N", "N", "Hf", "Br"], "cell": [[3.62, 0.0, 0.0], [-1.81, 3.135012, 0.0], [0.0, 0.0, 20.620879]], "positions": [[1.81, 1.045004, 7.0], [0.0, 0.0, 9.010439], [-0.0, 2.090008, 9.460439], [0.0, 0.0, 11.160439], [-0.0, 2.090008, 11.610439], [1.81, 1.045004, 13.620879]]}, "relaxed": {"symbols": ["Br", "Hf", "N", "N", "Hf", "Br"], "cell": [[3.603052, 0.0, 0.0], [-1.801526, 3.120334, 0.0], [0.0, 0.0, 20.526347]], "positions": [[1.801526, 1.040111, 7.0], [0.0, -0.0, 8.972012], [0.0, 2.080223, 9.402258], [0.0, -0.0, 11.124088], [0.0, 2.080223, 11.554334], [1.801526, 1.040111, 13.526347]]}}, "second": {"name": "ZrS3", "formula": "ZrS3", "structure_type": "chains of trigonal prisms, like ZrSe₃", "edges_against_the_facing_vacuum_eV": {"r2SCAN": {"valence": -6.283, "conduction": -4.78}, "HSE06": {"valence": -6.617, "conduction": -4.6}, "HSE06_with_spin_orbit_shift": {"valence": -6.613, "conduction": -4.6}}, "edges_in_this_cell's_zone": ["0.24 Å⁻¹ from Γ", "Γ"], "gap_eV": 2.013, "least_direct_gap_eV": 2.033, "vacuum_rise_from_far_to_facing_side_eV": -0.0, "before_relaxing": {"symbols": ["Zr", "Zr", "S", "S", "S", "S", "S", "S"], "cell": [[3.676942, 0.0, 0.0], [0.0, 5.219255, 0.0], [0.0, 0.0, 19.914611]], "positions": [[2.757707, 0.743109, 11.330891], [0.919236, 3.323566, 8.58372], [0.919236, 4.903999, 12.865038], [0.919236, 0.728393, 9.471279], [2.757707, 3.338282, 10.443332], [0.919236, 1.761316, 12.914611], [2.757707, 2.305359, 7.0], [2.757707, 4.381931, 7.049573]]}, "relaxed": {"symbols": ["Zr", "Zr", "S", "S", "S", "S", "S", "S"], "cell": [[3.635424, 0.0, 0.0], [0.0, 5.155382, 0.0], [0.0, 0.0, 19.916545]], "positions": [[2.726569, 0.718008, 11.340712], [0.908857, 3.298899, 8.575833], [0.908857, 4.837023, 12.907882], [0.908857, 0.720564, 9.472277], [2.726569, 3.296344, 10.444268], [0.908857, 1.74495, 12.916545], [2.726569, 2.271957, 7.0], [2.726569, 4.335267, 7.008663]]}}, "alignment": "type I, with both carriers lowest in ZrS₃", "barriers_from_first_into_second_eV": {"electron": -0.593, "hole": -0.366}, "stack": {"principal_strains": [[0.0055, -0.0053], [0.0054, -0.0054]], "spacing_A": 3.422, "rigid_binding_meV_per_A2": 15.24, "rise_of_second_sheet_by_the_dipole_eV": 0.03, "before_relaxing": {"symbols": ["Br", "Hf", "N", "N", "Hf", "Br", "Br", "Hf", "N", "N", "Hf", "Br", "Br", "Hf", "N", "N", "Hf", "Br", "Br", "Hf", "N", "N", "Hf", "Br", "Br", "Hf", "N", "N", "Hf", "Br", "Br", "Hf", "N", "N", "Hf", "Br", "Br", "Hf", "N", "N", "Hf", "Br", "Br", "Hf", "N", "N", "Hf", "Br", "Br", "Hf", "N", "N", "Hf", "Br", "Br", "Hf", "N", "N", "Hf", "Br", "Zr", "Zr", "S", "S", "S", "S", "S", "S", "Zr", "Zr", "S", "S", "S", "S", "S", "S", "Zr", "Zr", "S", "S", "S", "S", "S", "S", "Zr", "Zr", "S", "S", "S", "S", "S", "S", "Zr", "Zr", "S", "S", "S", "S", "S", "S", "Zr", "Zr", "S", "S", "S", "S", "S", "S"], "cell": [[6.27456, 0.0, 0.0], [-0.023163, 17.920954, 0.0], [0.0, 0.0, 29.817892]], "positions": [[2.072989, 14.336764, 7.0], [3.116433, 16.128859, 8.972012], [4.16451, 14.336763, 9.402258], [3.116433, 16.128859, 11.124088], [4.16451, 14.336763, 11.554334], [2.072989, 14.336764, 13.526347], [5.212586, 12.544668, 7.0], [-0.018531, 14.336763, 8.972012], [1.029546, 12.544668, 9.402258], [-0.018531, 14.336763, 11.124088], [1.029546, 12.544668, 11.554334], [5.212586, 12.544668, 13.526347], [2.077622, 10.752573, 7.0], [3.121066, 12.544668, 8.972012], [4.169143, 10.752572, 9.402258], [3.121066, 12.544668, 11.124088], [4.169143, 10.752572, 11.554334], [2.077622, 10.752573, 13.526347], [5.217219, 8.960477, 7.0], [-0.013898, 10.752573, 8.972012], [1.034179, 8.960477, 9.402258], [-0.013898, 10.752573, 11.124088], [1.034179, 8.960477, 11.554334], [5.217219, 8.960477, 13.526347], [2.082255, 7.168382, 7.0], [3.125699, 8.960477, 8.972012], [4.173775, 7.168381, 9.402258], [3.125699, 8.960477, 11.124088], [4.173775, 7.168381, 11.554334], [2.082255, 7.168382, 13.526347], [5.221851, 5.376287, 7.0], [-0.009265, 7.168382, 8.972012], [1.038811, 5.376286, 9.402258], [-0.009265, 7.168382, 11.124088], [1.038811, 5.376286, 11.554334], [5.221851, 5.376287, 13.526347], [2.086887, 3.584191, 7.0], [3.130331, 5.376286, 8.972012], [4.178408, 3.584191, 9.402258], [3.130331, 5.376286, 11.124088], [4.178408, 3.584191, 11.554334], [2.086887, 3.584191, 13.526347], [5.226484, 1.792096, 7.0], [-0.004633, 3.584191, 8.972012], [1.043444, 1.792095, 9.402258], [-0.004633, 3.584191, 11.124088], [1.043444, 1.792095, 11.554334], [5.226484, 1.792096, 13.526347], [2.09152, 0.0, 7.0], [3.134964, 1.792095, 8.972012], [4.18304, -0.0, 9.402258], [3.134964, 1.792095, 11.124088], [4.18304, -0.0, 11.554334], [2.09152, 0.0, 13.526347], [5.207953, 16.128859, 7.0], [0.0, 0.0, 8.972012], [1.024913, 16.128859, 9.402258], [0.0, 0.0, 11.124088], [1.024913, 16.128859, 11.554334], [5.207953, 16.128859, 13.526347], [3.491117, 12.448023, 18.47718], [0.356435, 12.446169, 21.242059], [1.60561, 11.55504, 16.91001], [4.537022, 13.939955, 20.345615], [5.585091, 10.954236, 19.373624], [5.368969, 13.346466, 16.901347], [4.753143, 11.547726, 22.817892], [6.428844, 10.352325, 22.809229], [1.403457, 9.461197, 18.47718], [4.543336, 9.459343, 21.242059], [5.792511, 8.568215, 16.91001], [2.449363, 10.953129, 20.345615], [3.497431, 7.967411, 19.373624], [3.281309, 10.35964, 16.901347], [2.665484, 8.5609, 22.817892], [4.341184, 7.365499, 22.809229], [5.590358, 6.474371, 18.47718], [2.455676, 6.472517, 21.242059], [3.704851, 5.581389, 16.91001], [0.361703, 7.966303, 20.345615], [1.409772, 4.980585, 19.373624], [1.19365, 7.372814, 16.901347], [0.577824, 5.574074, 22.817892], [2.253524, 4.378674, 22.809229], [3.502698, 3.487546, 18.47718], [0.368017, 3.485692, 21.242059], [1.617192, 2.594563, 16.91001], [4.548604, 4.979478, 20.345615], [5.596672, 1.993759, 19.373624], [5.38055, 4.385989, 16.901347], [4.764725, 2.587249, 22.817892], [6.440425, 1.391848, 22.809229], [1.415039, 0.50072, 18.47718], [4.554918, 0.498866, 21.242059], [5.780929, 17.528692, 16.91001], [2.460944, 1.992652, 20.345615], [3.48585, 16.927888, 19.373624], [3.292891, 1.399163, 16.901347], [2.653902, 17.521377, 22.817892], [4.329602, 16.325977, 22.809229], [5.578776, 15.434849, 18.47718], [2.444095, 15.432995, 21.242059], [3.693269, 14.541866, 16.91001], [0.350121, 16.926781, 20.345615], [1.39819, 13.941062, 19.373624], [1.182068, 16.333292, 16.901347], [0.566243, 14.534552, 22.817892], [2.241943, 13.339151, 22.809229]]}, "relaxed": {"symbols": ["Br", "Hf", "N", "N", "Hf", "Br", "Br", "Hf", "N", "N", "Hf", "Br", "Br", "Hf", "N", "N", "Hf", "Br", "Br", "Hf", "N", "N", "Hf", "Br", "Br", "Hf", "N", "N", "Hf", "Br", "Br", "Hf", "N", "N", "Hf", "Br", "Br", "Hf", "N", "N", "Hf", "Br", "Br", "Hf", "N", "N", "Hf", "Br", "Br", "Hf", "N", "N", "Hf", "Br", "Br", "Hf", "N", "N", "Hf", "Br", "Zr", "Zr", "S", "S", "S", "S", "S", "S", "Zr", "Zr", "S", "S", "S", "S", "S", "S", "Zr", "Zr", "S", "S", "S", "S", "S", "S", "Zr", "Zr", "S", "S", "S", "S", "S", "S", "Zr", "Zr", "S", "S", "S", "S", "S", "S", "Zr", "Zr", "S", "S", "S", "S", "S", "S"], "cell": [[6.27456, 0.0, 0.0], [-0.023163, 17.920954, 0.0], [0.0, 0.0, 29.858236]], "positions": [[2.075018, 14.337481, 7.000026], [3.116345, 16.129421, 8.97344], [4.170423, 14.33844, 9.404137], [3.110914, 16.12932, 11.128151], [4.164636, 14.336796, 11.557645], [2.06778, 14.333859, 13.535265], [5.214663, 12.545884, 7.00005], [6.255831, 14.337449, 8.973125], [1.03563, 12.546425, 9.403284], [6.249842, 14.337294, 11.126822], [1.03007, 12.545243, 11.555864], [5.20795, 12.538643, 13.524907], [2.079756, 10.751458, 7.000022], [3.12087, 12.544912, 8.973078], [4.175321, 10.75392, 9.403685], [3.114638, 12.544943, 11.126057], [4.170316, 10.752472, 11.554506], [2.07453, 10.748275, 13.519463], [5.219669, 8.9611, 7.000021], [6.260671, 10.752864, 8.972734], [1.040305, 8.961504, 9.403093], [6.255767, 10.7524, 11.124115], [1.034948, 8.96063, 11.554263], [5.21238, 8.96323, 13.520767], [2.084343, 7.170779, 7.0], [3.12546, 8.960934, 8.972795], [4.179818, 7.169674, 9.403771], [3.119429, 8.960364, 11.12385], [4.174238, 7.169835, 11.555042], [2.086182, 7.170782, 13.522596], [5.223904, 5.376518, 7.00009], [-0.009464, 7.168948, 8.972791], [1.045269, 5.377143, 9.403476], [-0.014399, 7.167813, 11.12475], [1.040462, 5.377919, 11.555566], [5.223129, 5.383724, 13.52452], [2.088938, 3.584907, 7.000179], [3.130572, 5.376899, 8.973011], [4.184796, 3.584584, 9.404068], [3.125399, 5.375277, 11.125353], [4.179099, 3.584606, 11.557339], [2.089259, 3.589737, 13.53114], [5.228674, 1.7907, 7.000101], [6.269975, 3.584362, 8.973458], [1.049481, 1.792805, 9.405416], [6.264533, 3.583346, 11.127729], [1.04365, 1.792682, 11.559033], [5.227281, 1.792211, 13.539428], [2.094003, 0.000622, 7.000196], [3.13484, 1.792259, 8.973201], [4.189527, 0.00119, 9.404834], [3.129476, 1.790964, 11.127434], [4.183944, 0.00112, 11.558921], [2.088329, 0.001125, 13.538205], [5.21008, 16.131552, 7.000125], [-0.000106, 0.000307, 8.973572], [1.031213, 16.13038, 9.40523], [-0.00623, -0.000635, 11.128268], [1.025488, 16.128902, 11.558964], [5.205545, 16.126842, 13.537361], [3.491818, 12.448654, 18.518361], [0.355347, 12.446173, 21.286484], [1.602178, 11.554017, 16.958375], [4.535599, 13.939786, 20.386589], [5.584751, 10.952857, 19.419204], [5.382097, 13.354283, 16.958846], [4.746085, 11.545135, 22.858215], [0.15655, 10.353462, 22.850124], [1.404839, 9.460709, 18.520778], [4.542137, 9.459195, 21.287034], [5.788984, 8.565272, 16.967769], [2.448948, 10.952908, 20.386847], [3.497007, 7.965831, 19.419163], [3.289132, 10.363925, 16.941411], [2.658352, 8.558223, 22.858236], [4.343486, 7.366596, 22.850142], [5.589032, 6.472135, 18.520429], [2.454345, 6.472232, 21.286889], [3.702235, 5.576268, 16.945624], [0.360992, 7.965852, 20.387289], [1.409564, 4.978893, 19.419008], [1.19875, 7.373157, 16.954649], [0.570679, 5.571387, 22.858165], [2.255752, 4.379689, 22.850209], [3.501299, 3.48588, 18.5175], [0.36669, 3.485348, 21.286576], [1.608279, 2.585676, 16.959849], [4.547073, 4.978863, 20.386696], [5.596089, 1.992069, 19.419127], [5.388045, 4.384772, 16.95047], [4.757619, 2.584582, 22.858235], [0.168155, 1.392921, 22.850177], [1.416214, 0.498277, 18.51721], [4.553699, 0.498637, 21.286475], [5.779004, 17.529053, 16.950899], [2.460561, 1.992126, 20.386122], [3.48551, 16.926441, 19.418565], [3.300155, 1.403773, 16.939063], [2.646828, 17.518789, 22.858219], [4.331883, 16.327067, 22.85019], [5.578343, 15.436592, 18.518171], [2.443003, 15.432933, 21.286563], [3.692373, 14.5393, 16.947759], [0.349631, 16.92652, 20.386231], [1.398267, 13.939861, 19.419086], [1.187219, 16.334388, 16.938889], [0.559092, 14.531913, 22.858176], [2.244073, 13.340216, 22.8504]]}}, "notes_on_the_results": {"warnings": ["One barrier is too near zero for this method to settle the type of alignment."]}, "run_times": ["r²SCAN+rVV10 relaxation of a free sheet in VASP, on 9×9 k-points (6 atoms): 407 s on 16 vCPUs (AMD EPYC).", "r²SCAN and HSE06 bands of a free sheet in VASP, on 18×18 k-points (6 atoms): 1,938 s on 16 vCPUs (AMD EPYC).", "r²SCAN bands of a free sheet with spin–orbit coupling in VASP, on 36×36 k-points (6 atoms): 774 s on 16 vCPUs (AMD EPYC).", "r²SCAN+rVV10 relaxation of a free sheet in VASP, on 9×6 k-points (8 atoms): 1,529 s on 16 vCPUs (AMD EPYC).", "r²SCAN and HSE06 bands of a free sheet in VASP, on 14×10 k-points (8 atoms): 818 s on 60 vCPUs (Intel Xeon).", "r²SCAN bands of a free sheet with spin–orbit coupling in VASP, on 14×10 k-points (8 atoms): 204 s on 60 vCPUs (Intel Xeon).", "r²SCAN+rVV10 search for the stack's spacing in VASP, on 4×2 k-points (108 atoms): 4,021 s on 60 vCPUs (AMD EPYC).", "r²SCAN+rVV10 relaxation of the stack in VASP, on 4×2 k-points (108 atoms): 3,058 s on 60 vCPUs (AMD EPYC).", "r²SCAN+rVV10 energy and dipole of the stack in VASP, on 4×2 k-points (108 atoms): 2,138 s on 60 vCPUs (AMD EPYC).", "r²SCAN+rVV10 energy and dipole of the stack's lower sheet in VASP, on 4×2 k-points (60 atoms): 1,400 s on 60 vCPUs (AMD EPYC).", "r²SCAN+rVV10 energy and dipole of the stack's upper sheet in VASP, on 4×2 k-points (48 atoms): 1,097 s on 60 vCPUs (Intel Xeon)."]}